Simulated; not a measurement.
{"formula": "CdP2", "space_group": "P4_32_12", "property": "point defect", "of": {"defect": "Ge on P's site", "site": ["P", "8b", 0.1925, 0.7147, 0.4348]}, "method": {"name": "r²SCAN supercell at one k-point, searched from several starting structures in PBEsol, corrected for its size, and set against HSE06's band edges", "program": "VASP 6.6.1, with our DFT code for the band edges and the permittivity, and pydefect 0.10.1 for the correction", "known_error": "Twenty-four acceptors' levels were 0.26 eV from measured ones on average, and mostly too deep; formation energies were 0.5 eV off for Schottky and Frenkel pairs, nearly all in halides, and a like calculation of neutral oxygen vacancies was 0.8 eV off."}, "notes": ["Only the nearest neighbours are listed, so longer bonds may be left out.", "The remaining notes are on the crystal's structure and ground state.", "The gap in r²SCAN is typically 20 to 30% too narrow, by our tests."], "structure": {"cell": {"a": 5.317, "c": 19.838}, "sites": [["Cd", "8b", 0.1264, 0.3477, 0.2016], ["P", "8b", 0.0202, 0.0231, 0.626], ["P", "8b", 0.1925, 0.7147, 0.4348]], "relaxed_in": "r²SCAN", "starting_structure": "a calculated one from the Materials Project"}, "values": {"host_band_gap_eV": 2.14, "stable_charges": [1, 0, -1], "transition_levels": [{"charges": "+1/0", "above_valence_band_eV": 0.31, "below_conduction_band_eV": 1.83}, {"charges": "0/-1", "above_valence_band_eV": 0.79, "below_conduction_band_eV": 1.35}], "formation_energy_with_fermi_level_at_valence_band_top_eV": {"+1": 0.73, "0": 1.04, "-1": 1.83}, "formation_energy_with_fermi_level_in_mid_gap_eV": 0.76, "growth_for_these_energies": {"favours_the_defect": "most", "chemical_potentials_from_elements_at_0_K_eV": {"Ge": -0.07, "P": -0.27}, "in_equilibrium_with": ["solid Cd₃P₂ from the Materials Project", "solid CdGeP₂ from the Materials Project"]}, "unpaired_electrons": {"+1": 0, "0": 1, "-1": 0}, "capture_of_a_carrier": {"charge_before": 0, "captures": "electron", "zero_phonon_line_eV": 1.35, "relaxation_energy_eV": 0.17, "mean_phonon_energy_meV": 24, "huang_rhys_factor": 7.1, "classical_barrier_to_nonradiative_capture_eV": 2.05, "emission_peak_if_radiative_eV": 1.18, "emission_width_at_300_K_eV": 0.23}}, "ground_state": {"method": "r²SCAN", "program": "our DFT code", "energy_above_hull_meV_per_atom": 0, "magnetic_order": "none"}, "notes_on_the_results": {"notes": ["Charges from +1 to −1 were calculated, in a supercell of 96 atoms whose images lie 10.6 Å apart. There, at one mean-value k-point, away from Γ, VASP relaxed eight defect structures with PBEsol, and then, with r²SCAN, the best at each charge that the defect held. A relaxation stops, often at its first step in the second functional, once it is predicted to gain under 4 meV more in the first or 8 meV in the second, and that gain is counted. One that runs out of steps may have up to 50 meV left. The size correction (after Kumagai and Oba) uses a static permittivity of 10.4 to 10.8 by axis. Of two sites it is on the one that is lowest at a charge of −1, by 0.06 eV in PBEsol. Its other charges were started only there, and on another site its levels may differ.", "Aligned by the mean electrostatic potential, HSE06's valence-band top lies 0.28 eV below r²SCAN's, and its conduction-band bottom 0.20 eV above r²SCAN's, whose gap is 1.67 eV with the supercell's settings. Unless it is said below, a deep level stays put while those edges move, so its depth changes by that edge's shift.", "At a charge of −1, it has 2 P at 2.32 Å and 2 Cd at 2.54 to 2.58 Å, where P had 2 P at 2.17 to 2.22 Å and 2 Cd at 2.55 to 2.60 Å. At a charge of 0, with one unpaired electron and 36% of the atoms' spin on one Ge, it has 2 P at 2.32 Å and 2 Cd at 2.65 Å, where P had 2 P at 2.17 to 2.22 Å and 2 Cd at 2.55 to 2.60 Å. At a charge of +1, it has 2 P at 2.29 to 2.32 Å and 1 Cd at 2.67 Å, where P had 2 P at 2.17 to 2.22 Å and 2 Cd at 2.55 to 2.60 Å (of which 1 Cd is now 2.81 Å away).", "At a charge of 0 the defect can capture an electron from the conduction-band bottom, which frees 1.35 eV. The atoms then move, by 2.5 amu^½ Å in mass-weighted distance, and give 0.17 eV to phonons, so the emission peaks at 1.18 eV. Of that relaxation, 0.02 eV is the correction for the cell's size, mostly for the ions' polarisation beyond it. The motion and its forces are only those within the cell. By the forces that set off that motion, the phonons' mean energy is 24 meV, and so the Huang–Rhys factor is 7.1. That makes the band 0.15 eV wide at half its height in the cold, and 0.23 eV at 300 K. The two states' parabolas cross 2.1 eV up, which is the classical barrier to capture without light. Any error in HSE06's gap passes into these energies. Stiff modes rule the phonons' mean energy, so the Huang–Rhys factor is a lower bound. In our tests in GaN, this method's emission peaks were 0.15 to 0.9 eV too low.", "With the Fermi level less than 0.31 eV below the conduction-band bottom its energy is below zero, so it would form until it had pushed the Fermi level back."]}, "run_times": {"this_property": ["Our DFT code, r²SCAN single point (24 atoms, 18 k-points): 18 s on 4 vCPUs (AMD EPYC).", "Our DFT code, HSE06 single point with band energies (24 atoms, 18 k-points, bands at 4 k-points): 2.9 min on 16 vCPUs (AMD EPYC).", "Our DFT code, r²SCAN single point with band energies (24 atoms, 36 k-points, bands at 4 k-points): 22 s on 4 vCPUs (AMD EPYC).", "Our DFT code, r²SCAN DFPT Γ-point phonons, permittivity and Born charges with their ground state (24 atoms, 32 k-points, further k-points of its own for the field's response): 2.2 min on 16 vCPUs (AMD EPYC).", "pydefect, finite-size charge corrections, 9 runs: 2 to 3 s each on 4 vCPUs (AMD EPYC), summing to 24 s.", "Its runs, timed or not, include those on the perfect crystal, and any on an element, but not those behind its hull of competing phases."]}}